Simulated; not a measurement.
{"formula": "C24H30CdN4O10S2", "space_group": "C2", "property": "band gap under pressure", "method": {"name": "r²SCAN+rVV10, from cells of slightly less and more volume with the shape and atoms relaxed, at 0 K", "program": "dft", "known_error": "In our tests of r²SCAN on nine mostly stiff crystals without moments, the gap's dE/d ln V was on average 1.0 eV from the measured one and its dE/dP 7 meV per GPa, though a soft crystal's error per GPa can be many times that."}, "notes": ["Its molecules, chains or layers are only weakly bound to one another, so the modulus, and any slope per GPa, is rough.", "The remaining notes are on the crystal's structure and ground state.", "The gap in r²SCAN+rVV10 is typically 20 to 30% too narrow, by our tests."], "caution": "Some of these results are doubtful; see the notes after them.", "values": {"gap_slope_with_pressure_meV_per_GPa": null, "gap_slope_with_log_volume_eV": null, "least_direct_gap_slope_with_log_volume_eV": -0.11, "hydrostatic_bulk_modulus_GPa": 14.9}, "structure": {"cell": {"a": 17.887, "b": 5.261, "c": 16.638, "beta": 122.02}, "sites": [["N", "4c", 0.0606, -0.0006, 0.8832], ["N", "4c", 0.2417, 0.6975, 0.8051], ["H", "4c", -0.0229, 0.8817, 0.5741], ["H", "4c", 0.0209, 0.9647, 0.9088], ["H", "4c", -0.0128, 0.2012, 0.3952], ["H", "4c", 0.0493, 0.4668, 0.3271], ["H", "4c", 0.0759, 0.8528, 0.8556], ["H", "4c", 0.079, 1.1264, 0.5078], ["H", "4c", 0.0957, 0.4555, 0.7786], ["H", "4c", 0.1182, 0.1306, 0.7772], ["H", "4c", 0.1527, 0.5302, 0.2733], ["H", "4c", 0.1778, 0.7671, 0.4598], ["H", "4c", 0.2163, 0.333, 0.5912], ["H", "4c", 0.2346, 0.487, 0.9434], ["H", "4c", 0.2077, 0.3231, 0.1562], ["H", "4c", 0.2415, 0.669, 0.0702], ["H", "4c", 0.2643, 0.8143, 0.2289], ["Cd", "2a", 0, 0.4132, 0], ["C", "4c", 0.045, 0.0786, 0.4324], ["C", "4c", 0.0787, 0.2388, 0.874], ["C", "4c", 0.0996, 0.3253, 0.3437], ["C", "4c", 0.1057, 0.112, 0.397], ["C", "4c", 0.1261, 0.2888, 0.8236], ["C", "4c", 0.1368, 0.8783, 0.113], ["C", "4c", 0.158, 0.3632, 0.3141], ["C", "4c", 0.172, 0.9344, 0.4189], ["C", "4c", 0.2244, 0.3419, 0.8914], ["C", "4c", 0.2247, 0.1861, 0.339], ["C", "4c", 0.2353, 0.9325, 0.1653], ["C", "4c", 0.2317, 0.9694, 0.3905], ["O", "4c", 0.059, 0.4219, 0.9075], ["O", "4c", 0.0828, 0.0572, 0.0883], ["O", "4c", 0.1179, 0.6441, 0.1009], ["O", "4c", 0.1245, 0.5744, 0.6413], ["O", "4c", 0.179, 1.0201, 0.6787], ["S", "4c", 0.1962, 0.7509, 0.6906]], "relaxed_in": "r²SCAN+rVV10", "starting_structure": "a measured one from the Crystallography Open Database"}, "ground_state": {"method": "r²SCAN+rVV10", "program": "dft", "energy_above_hull_meV_per_atom": 188, "band_gap_eV": 4.3, "magnetic_order": "none"}, "notes_on_the_results": {"notes": ["With 2% less and more volume (steps of 0.02 in ln V), and the shape and atoms relaxed, the pressure changes by +0.32 and −0.27 GPa, which is a bulk modulus of 14.9 GPa. Each 1% of volume changes a by −0.07%, b by 0.24% and c by 0.55%, and the angles too.", "The r²SCAN+rVV10 gap changes by −4 meV when squeezed and by −5 meV when stretched. Those make no single slope, as the bottom of the conduction bands moves to another k-point when squeezed. The squeezed side alone gives a dE/d ln V of 0.19 eV and the stretched side −0.23, and neither counts as a result.", "The least direct gap changes by 0 meV when squeezed and by −5 meV when stretched, so its dE/d ln V is −0.11 eV and its dE/dP is 7.6 meV per GPa. The two sides differ, so that slope is rough.", "A slope of under 1 eV in the volume is within the method's error, so even its sign is unsure."]}, "run_times": {"this_property": ["r²SCAN+rVV10 relaxation in a fixed cell, 7 runs (71 atoms, 80 k-points): from 55 s (1 step) to 4.4 min (11 steps) on 16 vCPUs (AMD EPYC), summing to 22 min.", "r²SCAN+rVV10 single point with band energies, 3 runs (71 atoms, 24 k-points, bands at 27 k-points): 28 to 31 s each on 16 vCPUs (AMD EPYC), summing to 88 s.", "Together these used 6.2 vCPU-hours."]}}